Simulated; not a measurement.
{"formula": "Rh2MnAl", "space_group": "P4/mmm", "property": "relaxed structure and formation energy", "method": {"name": "r²SCAN", "program": "dft", "known_error": "On magnetic metals in our tests, it missed measured formation enthalpies by 0.08 eV per atom and volumes by 2% on average. Its competing phases and elements may have used any of our builds. Put on one zero, their energies agreed within 0.13 meV per atom in nine of ten, but about one magnetic run in fifty ended in another state."}, "notes": ["A learned potential took the relaxation's first steps, and DFT finished it. No distortion of lower symmetry was looked for, except any that an order of spins or orbitals brings, so the crystal may be unstable against one.", "The hull is built from a list of measured and predicted phases of these elements, in the same method. Most of those were relaxed by a learned potential and then loosely by DFT, which in a few left the potential's cell as it was.", "In our tests the cohesive energies of 22 transition metals missed by 0.4 eV per atom on average, and a compound carries its elements' errors in proportion.", "The states at the Fermi level are averaged over about 0.1 eV.", "The formation energy is relative to fcc Rh, antiferromagnetic δ-Mn (lower in r²SCAN than its usual form) and fcc Al.", "r²SCAN can give a metal moments that are too large, or that the real one lacks, and can choose the wrong order."], "structure": {"cell": {"a": 4.243, "c": 3.011}, "sites": [["Rh", "2e", 0, 0.5, 0.5], ["Mn", "1a", 0, 0, 0], ["Al", "1c", 0.5, 0.5, 0]], "relaxed_in": "r²SCAN", "before_relaxation": {"source": "a calculated one from the Open Quantum Materials Database", "space_group": "P4/mmm", "cell": {"a": 4.254, "c": 3.031}, "sites": [["Rh", "2e", 0, 0.5, 0.5], ["Mn", "1a", 0, 0, 0], ["Al", "1c", 0.5, 0.5, 0]]}}, "values": {"formation_energy_eV_per_atom": -0.832, "energy_above_hull_meV_per_atom": 13, "cohesive_energy_eV_per_atom": 5.26, "band_gap_eV": 0.0, "states_at_fermi_level_per_eV_per_atom": 0.44, "unenhanced_sommerfeld_coefficient_mJ_per_K2_per_mol_of_atoms": 1.04, "density_g_per_cm3": 8.81, "volume_Å3_per_atom": 13.56, "magnetic_order": "ferromagnetic", "kind_of_order_is_decided_in_this_method": true, "net_moment_μB_per_formula_unit": 4.37, "dimensions_of_bonding": 3, "is_polar": false, "nearest_neighbours_Å": {"Rh–Al": 2.6, "Rh–Mn": 2.6}, "neighbours": {"Rh": "4 Mn at 2.60 Å, 4 Al at 2.60 Å and 6 Rh (4 at 3.00 and 2 at 3.01 Å)", "Mn": "8 Rh at 2.60 Å, 4 Al at 3.00 Å and 2 Mn at 3.01 Å", "Al": "8 Rh at 2.60 Å, 4 Mn at 3.00 Å and 2 Al at 3.01 Å"}, "lowest_mixture_of_other_formulas": [{"formula": "MnRh3Al2", "space_group": "P-3m1", "share_of_atoms": 0.75, "formation_energy_eV_per_atom": -0.97, "structure_is_by_analogy": true}, {"formula": "MnRh", "space_group": "Pm-3m", "share_of_atoms": 0.25, "formation_energy_eV_per_atom": -0.42, "structure_is_from": "the Materials Project"}], "energy_above_that_mixture_meV_per_atom": 0}, "notes_on_the_results": {"notes": ["The crystal lies 13 meV per atom above another structure of this formula, one from the Materials Project in space group Fm-3m. That structure has a formation energy of −0.845 eV per atom and 13.5 Å³ per atom, and is listed with 4 atoms in its primitive cell. On its own mesh of k-points, that structure's gap is zero in r²SCAN. The Materials Project or the COD lists a sample in that space group."]}, "run_times": {"relaxation_and_ground_state": ["The learned potential PET-OMat, first guess at the structure, which DFT may not use (4 atoms): 11 s on 4 vCPUs (AMD EPYC).", "r²SCAN single point, 12 runs (spin-polarised): from 6 s (4 atoms, 588 k-points, light settings) to 18 s (16 atoms, 144 k-points, light settings) on 4 vCPUs (AMD EPYC), summing to 2.0 min.", "r²SCAN single point, 4 runs (spin-polarised): from 9 s (16 atoms, 144 k-points, light settings) to 48 s (16 atoms, 960 k-points) on 16 vCPUs (AMD EPYC), summing to 81 s.", "r²SCAN relaxation (4 atoms, 686 k-points, spin-polarised, 4 steps): 11 s on 4 vCPUs (AMD EPYC).", "r²SCAN relaxation, 4 runs (spin-polarised): from 11 s (8 atoms, 378 k-points, 5 steps) to 23 s (16 atoms, 196 k-points, 5 steps) on 16 vCPUs (AMD EPYC), summing to 68 s.", "r²SCAN single point with band energies (4 atoms, 3,840 k-points, bands at 354 k-points, spin-polarised): 11 s on 16 vCPUs (AMD EPYC).", "Together these used 52 vCPU-minutes."]}}